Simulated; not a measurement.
{"formula": "YTeS", "space_group": "Immm", "property": "orbital make-up of the electronic states", "method": {"name": "r²SCAN+rVV10, with Löwdin's projections of the states", "program": "our DFT code", "known_error": "In our tests on 61 crystals, our DFT code and VASP agreed within 0.05 eV on a centre and 1 point on a share nine times in ten, but another choice of orbitals often changes a share by 10 to 60% of itself, and typically moves a centre by 0.1 eV, or by 0.3 for an early metal's d and 0.7 for a metal's p."}, "notes": ["Our DFT code projects the states on free atoms' orbitals, made orthogonal by Löwdin's method, and our own script averages over energy, so counts and shares are approximate.", "A shell's centre is the mean energy of the middle 80% of its filled states, over all its element's atoms, and its marks are the means around their 10% and 90% points. Its count includes its share of the bonds, so a formally empty shell has one too.", "Energies are from the Fermi level, and states are counted down to −17 eV. A shell may have gaps between its marks, so its centre is a mean and needn't be a level. Weight in a distant band can pull a mark far out, and the centre too.", "Densities of states are of both spins, and are converged to about 5%, except beside narrow peaks and in dips. Those at the Fermi level are averaged over about 0.1 eV, so beside a steep edge they take in its tail.", "The rest of the states lies in shells that aren't named, such as most elements' outer s, or in no orbital, as between the atoms. Most metals' empty p shells aren't projected on, so their neighbours' counts and shares take in part of that weight.", "The d shell of Y is wide enough to take in part of the neighbours' states, so its weight in the filled states and at the Fermi level can be too high.", "These states are calculated without spin–orbit coupling, which would split Te 5p."], "structure": {"cell": {"a": 4.083, "b": 5.659, "c": 13.545}, "sites": [["Y", "4i", 0, 0, 0.3392], ["Te", "4g", 0, 0.2463, 0], ["S", "4j", 0.5, 0, 0.2134]], "relaxed_in": "r²SCAN+rVV10", "starting_structure": "a calculated one from the Alexandria database"}, "values": {"filled_shells": {"Y 4d": {"electrons_per_atom": 1.8, "centre_eV": null, "lower_mark_eV": null, "upper_mark_eV": -1.2}, "Te 5s": {"electrons_per_atom": 1.8, "centre_eV": -11.2, "lower_mark_eV": -12.9, "upper_mark_eV": -6.7}, "Te 5p": {"electrons_per_atom": 4.3, "centre_eV": -2.72, "lower_mark_eV": null, "upper_mark_eV": -0.8}, "S 3p": {"electrons_per_atom": 4.8, "centre_eV": -2.55, "lower_mark_eV": -4.0, "upper_mark_eV": -1.3}}, "states_at_the_fermi_level_per_eV_per_atom": 0.13, "mean_states_per_eV_per_atom_in_ranges_from_the_fermi_level": {"−1.5 to 0 eV": 0.54, "−0.3 to 0 eV": 0.17, "0 to 0.3 eV": 0.13, "0 to 1.5 eV": 0.068}, "shares_at_the_fermi_level_percent": {"Te 5p": 76, "Y 4d": 11, "Te 5s": 7, "S 3p": 4, "the rest": 2}, "states_at_the_fermi_level_per_eV_per_atom_of_its_element": {"Y 4d": 0.043, "Te 5s": 0.027, "Te 5p": 0.29, "S 3p": 0.015}}, "ground_state": {"method": "r²SCAN+rVV10", "program": "our DFT code", "energy_above_hull_meV_per_atom": 46, "magnetic_order": "none"}, "notes_on_the_results": {"notes": ["Part of Y 4d lies far down, among the s bands, which pull its lower mark down to −11.1 eV, and can pull its centre too, which comes out at −3.44 eV, so neither is given as a value.", "Part of Te 5p lies far down, among the s bands, which pull its lower mark down to −6.0 eV, so that isn't given as a value.", "Within 1.5 eV of the Fermi level the density of states, per eV and atom and averaged over about 0.1 eV, is highest (1.06) at −1.05 eV. Within 1.5 eV of the Fermi level it is lowest (0.047) at +0.95 eV."]}, "run_times": {"this_property": ["Our DFT code, r²SCAN+rVV10 single point with density of states (6 atoms, 9×9×9 k-mesh, 17×17×17 k-mesh for the density of states): 24 s on 16 vCPUs (AMD EPYC)."]}}